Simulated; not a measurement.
{"formula": "Na2BaNpBr8", "space_group": "P2/m", "property": "effective masses", "method": {"name": "r²SCAN+rVV10 without spin–orbit coupling or phonons, as the bare bands' conductivity masses, averaged over each edge's carriers at 300 K", "program": "The DFT code and BoltzTraP2 26.3.1", "known_error": "We have no test on magnets or on bands as narrow as its electrons', whose masses depend strongly on the functional, and whose real carriers often hop as small polarons."}, "notes": ["A carrier's mass is the harmonic mean over directions.", "The distance to the next band is the least at one k-point, among the states within 0.1 eV of the edge.", "The moments are held in their order, which a real crystal may have lost at 300 K. Another order, even of nearly the same energy, can halve or double a heavy mass.", "Values are capped at 50 mₑ. A heavier mass is only rough, and the interpolation's noise can make it far too light.", "In reality an actinide's 5f bands are much changed by spin–orbit coupling and by correlation, which are left out, so the figures for any edge that is made of them are only a rough guide.", "The remaining notes are on the crystal's structure and ground state.", "A partly filled 5f shell has several states in r²SCAN, and a calculation can end in one that is up to 0.1 eV per atom above the lowest, with another gap and another ranking of the magnetic orders.", "The ground state's moments on neptunium are the spins alone, without the orbital moments that spin–orbit coupling brings. The real moments on neptunium, and their order, may be quite different, or they may vanish.", "r²SCAN puts the filled 5f levels of neptunium too high and the empty ones too low, so the real gap may be much wider than r²SCAN's, as it was by 1.5 to 2 eV in our tests of three dioxides.", "r²SCAN+rVV10 can choose the wrong magnetic order, or give one to a crystal that really has none."], "caution": "Some of these results are doubtful; see the notes after them.", "structure": {"cell": {"a": 6.696, "b": 9.182, "c": 6.821, "beta": 90.82}, "sites": [["Na", "2i", 0, 0.2411, 0], ["Ba", "1g", 0.5, 0, 0.5], ["Np", "1h", 0.5, 0.5, 0.5], ["Br", "2m", 0.237, 0, 0.1279], ["Br", "2n", 0.2569, 0.5, 0.1701], ["Br", "4o", 0.2565, 0.2854, 0.6539]], "relaxed_in": "r²SCAN+rVV10", "starting_structure": "a calculated one from the Alexandria database"}, "values": {"electron_mass_mₑ": "over 50", "electron_masses_by_direction_mₑ": {"at 19° from [10−1]": "over 50", "at 20° from [101]": "over 50", "along b": "over 50"}, "electron_density_of_states_mass_mₑ": 21, "effective_density_of_conduction_states_at_300_K_per_cm3": 2.4e+21, "distance_to_the_next_conduction_band_of_its_spin_eV": 0.03, "hole_mass_mₑ": 1.4, "hole_masses_by_direction_mₑ": {"at 9° from [101]": 0.51, "at 7° from [10−1]": 6.8, "along b": "over 50"}, "hole_density_of_states_mass_mₑ": 4.0, "effective_density_of_valence_states_at_300_K_per_cm3": 2e+20, "distance_to_the_next_valence_band_of_its_spin_eV": 0.11}, "ground_state": {"method": "r²SCAN+rVV10", "program": "dft", "energy_above_hull_meV_per_atom": 70, "magnetic_order": "antiferromagnetic", "kind_of_order_is_decided_in_this_method": false}, "notes_on_the_results": {"notes": ["Electrons: 290 mₑ at 19° from [10−1], 450 at 20° from [101] and 530 along b, with a harmonic mean of 400. Their density-of-states mass, with all bands and valleys, is 21.0 mₑ. At the edge's own wavevector, the next band of its spin lies 0.04 eV higher. Among the states within 0.1 eV of the edge, that vertical distance falls to about 0.03 eV.", "Holes: 0.51 mₑ at 9° from [101], 6.82 at 7° from [10−1] and over 1100 along b, with a harmonic mean of 1.42. Their density-of-states mass, with all bands and valleys, is 4.02 mₑ. At the edge's own wavevector, the next band of its spin lies 0.30 eV lower. Among the states within 0.1 eV of the edge, that vertical distance falls to about 0.11 eV.", "HSE06 puts a band edge in another valley, so the masses may differ from these.", "The gap of these bands, 1.09 eV, is well under HSE06's, 2.06, so their edges may be other states than the real ones, or have other shapes.", "The magnetic cell is twice as large as the crystal's primitive cell. That folds the bands, so the next band can be the same one, brought from another wavevector.", "The remaining notes are on the crystal's structure and ground state.", "The magnetic order is undecided, since the lowest states are too close to rank with confidence.", "The gap depends on the order: in r²SCAN+rVV10 and on the same k-points, another state, with a net moment of 3.0 μB per formula unit, has a gap that is 0.07 eV narrower."]}, "run_times": {"this_property": ["r²SCAN+rVV10 single point with band energies, 7 runs (24 atoms, 48 k-points, spin-polarised): from 5.3 min (bands at 2 k-points) to 11 min (bands at 320 k-points) on 16 vCPUs (Intel Xeon), summing to 56 min.", "BoltzTraP2, band interpolation and Boltzmann transport (24 atoms, 14 bands, 694 irreducible k-points): 17 s on 4 vCPUs (AMD EPYC).", "Together these used 15 vCPU-hours."]}}